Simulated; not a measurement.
{"formula": "BaTe", "space_group": "Fm-3m", "property": "point defect", "of": {"defect": "Y on Ba's site"}, "method": {"name": "HSE06 supercell at one k-point, with the atoms held where r²SCAN+rVV10 left them after a search in PBEsol, and corrected for its size", "program": "VASP 6.6.1, with our DFT code for the band gap and the permittivities, and pydefect 0.10.1 for the correction", "known_error": "Twenty donors' levels were 0.13 eV from measured ones on average, but the eight deeper than 0.1 eV were 0.3 off and the worst 1.2."}, "notes": ["Charges from +1 to −1 were calculated, in a supercell of 54 atoms whose images lie 14.9 Å apart. There, at one mean-value k-point, away from Γ, VASP relaxed nine defect structures with PBEsol, and then, with r²SCAN+rVV10, the best at each charge that the defect held. A relaxation stops, often at its first step in the second functional, once it is predicted to gain under 4 meV more in the first or 8 meV in the second, and that gain is counted. One that runs out of steps may have up to 50 meV left. The size correction (after Kumagai and Oba) uses a static permittivity of 11.1.", "Only the nearest neighbours are listed, so longer bonds may be left out.", "A shallow level's depth isn't the hybrid's own, since the model takes its mass and permittivity from the study in r²SCAN.", "The remaining notes are on the crystal's structure and ground state.", "The gap in r²SCAN+rVV10 is typically 20 to 30% too narrow, by our tests.", "With spin–orbit coupling a gap in r²SCAN+rVV10 is usually too narrow, so it needn't be nearer the real one than the gap without."], "caution": "Some of these results are doubtful; see the notes after them.", "structure": {"cell": {"a": 7.016}, "sites": [["Ba", "4a", 0, 0, 0], ["Te", "4b", 0.5, 0.5, 0.5]], "relaxed_in": "r²SCAN+rVV10", "starting_structure": "a measured one from the Crystallography Open Database"}, "values": {"host_band_gap_eV": 2.3, "stable_charges": [1, 0], "transition_levels": [{"charges": "+1/0", "above_valence_band_eV": 2.26, "below_conduction_band_eV": 0.04, "kind": "shallow donor"}]}, "ground_state": {"method": "r²SCAN+rVV10", "program": "our DFT code", "energy_above_hull_meV_per_atom": 0, "magnetic_order": "none"}, "notes_on_the_results": {"notes": ["VASP then ran HSE06 on two of the defect's structures and on the perfect cell, with the atoms held. Those are the states that were stable in r²SCAN or might become so, and the hybrid hasn't tested any other charge. The valence-band top is the perfect cell's highest level, moved by r²SCAN's step from its k-point to the true top, and the gap of 2.3 eV is HSE06's by our DFT code. These values leave out spin–orbit coupling, which narrows the ground state's gap by 0.26 eV.", "As the Fermi level rises through the gap, the defect's charge goes from +1 to 0. (+1/0) is shallow: no deeper state of its electron was found, and a hydrogen-like model with a calculated band mass of 0.36 free-electron masses binds it by roughly 0.04 eV. No negative state was found to be stable in the gap.", "Counting from the valence-band top, the study from r²SCAN+rVV10's energies, in the same gap, has (+1/0) shallow, about 0.04 eV from the conduction-band bottom by a hydrogen-like model.", "At a charge of +1, it has 6 Te at 3.19 Å, where Ba had 6 Te at 3.51 Å.", "In HSE06 some of the charge is in a band at a charge of 0, so that state is left out.", "At a charge of −1 the extra electrons spread widely from each of the search's usual starting structures that settled in PBEsol, whose conduction band lies too low. So three distorted starting structures were relaxed again at a k-point where that band lies 0.22 eV higher. None gave a settled structure with those electrons localised in the gap. A DX centre isn't ruled out.", "These further numbers aren't settled. A state at a charge of 0 isn't counted, since some of the charge is in a band. If it is counted, then by HSE06's own states, at +1 and 0, (+1/0) lies 0.07 eV inside the conduction band. The energy of so spread an electron depends on the cell. At its one k-point, the perfect crystal's lowest empty level lies 0.29 eV above the conduction-band bottom, and the electron gains up to 0.06 eV by exchange with itself."]}, "run_times": {"this_property": ["Our DFT code, r²SCAN single point, 2 runs (2 atoms): 5 s (5×5×5 k-mesh) and 5 s (432 k-points) on 4 vCPUs (AMD EPYC).", "Our DFT code, r²SCAN single point with band energies, 4 runs (2 atoms): from 3 s (5×5×5 k-mesh, bands at 12 k-points) to 5 s (6×6×6 k-mesh, bands at 4 k-points) on 4 vCPUs, summing to 16 s.", "Our DFT code, HSE06 single point with band energies (2 atoms, 5×5×5 k-mesh, bands at 1 k-point): 9 s on 16 vCPUs (AMD EPYC).", "Our DFT code, r²SCAN DFPT Γ-point phonons, permittivity and Born charges with their ground state (2 atoms, 6×6×6 k-mesh, further k-points of its own for the field's response): 11 s on 4 vCPUs (Intel Xeon 6975P-C).", "pydefect, finite-size charge corrections, 9 runs: 2 to 6 s each on 4 vCPUs, summing to 30 s.", "Its runs, timed or not, include those on the perfect crystal, and the semilocal search for the defect's structures."]}}